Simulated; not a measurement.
{"material": "Im-3m Cr(110) on P4₂/nmc HfO₂(100)", "family": "metals on semiconductors and insulators", "design": {"substrate": "HfO2 P4_2/nmc", "film": "Cr", "fit": 1}, "method": "One abrupt interface between two stoichiometric slabs in vacuum, at 0 K, with the film strained to the substrate. Indices are on the axes of each space group's standard setting. Each crystal was relaxed beforehand in r²SCAN+rVV10 in VASP. The learned potential PET-MAD ranked its faces and endings, and with D3 chose the arrangement, and but for magnetic metals and some other magnets set the film's thinning and inner displacements and each slab's far face, which DFT holds as they are. r²SCAN+rVV10 in our DFT code (PAW, 480 eV, dipole correction) relaxed up to 6 Å on each side of the interface, and the same atoms of each slab alone, for up to three pairs of endings. The values are those of the pair with the highest work of separation less the cost of its two cuts, which is the potential's less what the bare slabs gain in DFT. Band edges are those of the unstrained bulk crystals in HSE06, plus any spin–orbit shift from r²SCAN in VASP, lined up by the atoms' potentials in each slab's middle, and followed to the interface along any field there.", "check_against_measurements": {"summary": "The barriers were compared with published measurements on 249 pairs, whatever face was measured and with a pair's two barriers related by its measured gap, and were 0.45 eV off for electrons and 0.53 for holes (root mean square), with the largest misses on wide gaps. Their differences between two substrates under one metal beat predicting none, though for electrons only narrowly without the gaps of over 5 eV, but those between two metals on one substrate didn't: they were 0.44 eV off against 0.38, though 70% of those measured at 0.2 eV or more had the right sign. The works were compared with those of 62 pairs, mostly from liquid drops on ceramics or glass and then raised by 28% (the median by which the solid metals' calculated surface energies exceed their liquids' measured surface tensions), and were 0.76 J/m² too high on average, most of all on nitrides, SiC and diamond, and their differences were worse than predicting none (1.04 against 0.54 J/m²). The dipole is unchecked. Where two metals' barriers were calculated to differ by 0.65 eV or more, the measured difference was typically a third of that, so a ranking of metals is the calculation's, and may not hold in real contacts. The 25 electron barriers that were calculated at 0.6 eV or less, with 1.5 eV or more for holes, were 0.5 eV too low on average. About a fifth of the library was added after this comparison: most of its magnets, ordered alloys and semimetals, every crystal of over 24 atoms, and those with Pr, Nd or a noble gas. Eleven electron barriers with those metals, seven of them Cr's, were then 0.77 eV off, or 0.43 without Cr on BN, which was 2.2 eV too low. Three more were stopped unfinished.", "properties": {"electron barrier": {"bar": "missed, with an error in a change of substrate of 0.63 eV, against a bar of 0.40 and 1.31 for predicting no change", "least_change_taken_as_resolved": "0.65 eV"}, "hole barrier": {"bar": "missed, with an error in a change of substrate of 0.80 eV, against a bar of 0.40 and 1.71 for predicting no change", "least_change_taken_as_resolved": "0.8 eV"}}, "failed": {"a barrier's change between two metals on one substrate": "an error of 0.44 eV, against a bar of 0.40 and 0.38 for predicting no change", "work of separation": "an error in a change of 1.04 J/m², against a bar of 0.45 and 0.54 for predicting no change"}}, "known_limit": "Against measurements of liquid metals on crystals with a gap, this method's works of separation did worse than predicting no change. They are those of ideal, clean faces, and can be many times the measured ones, above all on diamond, SiC and nitrides.", "warnings": ["r²SCAN makes chromium's moments several times too large, and its real order is a spin-density wave, so these values needn't be real chromium's.", "Chromium's calculated lattice constant is 2.3% over the measured one, so the strains aren't real chromium's.", "Nothing tests how far the two crystals would react in time, or whether this interface could be grown. Other faces, endings or oxygen contents can give very different values."], "substrate": {"formula": "HfO2", "space_group": "P4_2/nmc", "lattice_lengths_A": [3.564, 3.564, 5.152], "face": "(100)", "cells_in_the_ending": 1, "outer_planes_before_relaxing": "HfO₂, HfO₂ at 1.8 Å", "on_the_relaxed_bare_face": "each element's outermost atom lies at a depth of 0.0 Å for O and 0.3 Å for Hf", "hse06_gap_eV": 6.3, "r2scan_rvv10_gap_without_spin_orbit_coupling_eV": 5.16, "spin_orbit_coupling_included": true, "bare_ionisation_energy_eV": 7.19, "bare_electron_affinity_eV": 0.88}, "film": {"formula": "Cr", "space_group": "Im-3m", "lattice_lengths_A": [2.951, 2.951, 2.951], "face": "(110)", "cells_in_the_ending": 1, "outer_planes_before_relaxing": "Cr₂, Cr₂ at 2.1 Å", "space_group_note": "The group is that without the spins. The cell was relaxed in a magnetic order of lower symmetry.", "note": "The lattice lengths are the unstrained crystal's, and the bare levels the strained film's.", "bare_work_function_eV": 4.8}, "fit": "3 cells of Cr(110) on 2 of HfO₂(100), with [1-11] along [001], in 36.7 Å² and 102 atoms; the film is strained by +0.8% and −1.4% in the plane and +0.3% along its normal", "values": {"electron_barrier_eV": 1.11, "hole_barrier_eV": 5.19, "work_of_separation_J_per_m2": 1.77, "shortest_distance_across_A": 2.07, "interface_dipole_eV": 2.8}, "standard_errors": {}, "definitions": {"electron_barrier_eV": "The substrate's conduction edge less the Fermi level.", "hole_barrier_eV": "The Fermi level less the substrate's valence edge.", "work_of_separation_J_per_m2": "The energy to part the interface into two relaxed slabs, with the film still strained.", "shortest_distance_across_A": "The shortest distance between an atom of the substrate and one of the film.", "interface_dipole_eV": "How far joining raises the film's levels against the substrate's, from where a common vacuum level puts them."}, "search": ["the learned potential PET-MAD, with D3's dispersion, relaxed 32 placings, and has a work of separation of 2.37 J/m² for this one", "HfO₂ ends, before relaxing and in one cell of its face, in HfO₂, HfO₂ at 1.8 Å", "Cr ends, before relaxing and in one cell of its face, in Cr₂, Cr₂ at 2.1 Å", "the potential has no spin, and was given V in place of Cr", "in the search, magnetic Cr kept its bulk's structure throughout"], "other_endings": [], "bonding": "shortest distance across 2.07 Å (Cr–O, the film's atom first); contacts within 1.17 times their covalent radii and 0.7 Å of both atoms' shortest: Cr–O 16.3 per nm² at 2.07–2.36 Å, Cr–Hf 10.9 per nm² at 2.62–3.28 Å", "magnetism": ["bulk Cr is antiferromagnetic, with 2.7 µB on Cr, which came lowest from 3 collinear starts in VASP's r²SCAN before it was relaxed, by 293 meV for each magnetic atom; longer and non-collinear orders weren't tried, and the real crystal's may differ", "in our DFT code's spheres, which differ from VASP's, its magnetic atoms nearest the interface have 2.3 to 3.0 µB on Cr, against 3.0 µB on Cr at the bare face; inside the slab they have 2.5 µB on Cr", "Cr's cells are counted as magnetic ones, and its slab's moments needn't cancel", "with spins started as in the bulk, the joined cell has −1.4 µB, and its parts 0.0"], "moments_of_the_structures_atoms_bohr_magnetons": [0.0, -0.0, -0.0, 0.0, 0.0, -0.0, -0.0, 0.0, 0.0, 0.0, -0.0, -0.0, -0.0, -0.0, -0.0, -0.0, -0.0, -0.0, -0.0, 0.0, -0.0, 0.0, 0.0, -0.0, 0.0, -0.0, 0.0, 0.0, -0.01, 0.01, -0.01, -0.04, -0.03, -0.0, 0.0, -0.0, -0.0, 0.0, -0.0, -0.0, -0.0, -0.0, 0.0, -0.0, -0.0, -0.0, 0.0, -0.0, -0.0, -0.0, -0.0, -0.0, 0.0, -0.0, -0.0, -0.0, -0.0, 0.0, -0.0, -0.0, 0.0, -0.0, -0.0, -0.0, 0.01, -0.02, 2.99, -2.99, 2.51, -2.51, 2.47, -2.47, 2.45, -2.46, 2.31, -2.45, 2.57, -2.35, 3.0, -2.99, 2.51, -2.51, 2.47, -2.47, 2.46, -2.46, 2.38, -2.47, 2.28, -2.95, 2.99, -2.99, 2.51, -2.51, 2.47, -2.48, 2.45, -2.47, 2.42, -2.56, 2.62, -2.61], "structure": {"cell_A": [[0.0, 5.152, 0.0], [-7.128, 0.0, 0.0], [0.0, 0.0, 44.8]], "symbols": "Hf O O Hf O O Hf O O Hf O O Hf O O Hf O O Hf O O Hf O O Hf O O Hf O O Hf O O Hf O O Hf O O Hf O O Hf O O Hf O O Hf O O Hf O O Hf O O Hf O O Hf O O Hf O O Cr Cr Cr Cr Cr Cr Cr Cr Cr Cr Cr Cr Cr Cr Cr Cr Cr Cr Cr Cr Cr Cr Cr Cr Cr Cr Cr Cr Cr Cr Cr Cr Cr Cr Cr Cr", "substrate_atoms": 66, "positions_from_the_learned_potential_A": [[-3.56, 2.05, 7.42], [-1.78, 0.91, 7.08], [-1.78, 3.34, 7.14], [-1.78, 4.68, 8.68], [-3.56, 0.69, 8.93], [-3.57, 3.31, 8.98], [-3.56, 2.52, 10.91], [-1.78, 1.57, 10.9], [-1.78, 4.14, 10.74], [-1.78, 0.0, 12.58], [-3.56, 1.04, 12.58], [-3.56, 3.61, 12.58], [-3.56, 2.58, 14.37], [-1.78, 1.54, 14.37], [-1.78, 4.11, 14.37], [-1.78, 0.0, 16.15], [-3.56, 1.04, 16.15], [-3.56, 3.61, 16.15], [-3.56, 2.58, 17.93], [-1.78, 1.54, 17.93], [-1.78, 4.11, 17.93], [-1.78, 0.0, 19.71], [-3.56, 1.04, 19.71], [-3.56, 3.61, 19.71], [-3.59, 2.6, 21.43], [-1.87, 1.4, 21.54], [-1.8, 4.02, 21.44], [-1.83, 4.96, 23.32], [-3.61, 0.71, 23.64], [-3.05, 3.28, 23.36], [-3.93, 2.36, 24.93], [-1.75, 1.84, 25.85], [-1.2, 4.38, 25.42], [-0.0, 2.05, 7.42], [-5.35, 0.91, 7.08], [-5.35, 3.34, 7.14], [-5.35, 4.68, 8.68], [-7.13, 0.69, 8.93], [-0.0, 3.31, 8.98], [-7.13, 2.52, 10.91], [-5.35, 1.57, 10.9], [-5.35, 4.14, 10.74], [-5.35, 0.0, 12.58], [0.0, 1.04, 12.58], [0.0, 3.61, 12.58], [0.0, 2.58, 14.37], [-5.35, 1.54, 14.37], [-5.35, 4.11, 14.37], [-5.35, 0.0, 16.15], [0.0, 1.04, 16.15], [0.0, 3.61, 16.15], [0.0, 2.58, 17.93], [-5.35, 1.54, 17.93], [-5.35, 4.11, 17.93], [-5.35, 0.0, 19.71], [0.0, 1.04, 19.71], [0.0, 3.61, 19.71], [-0.15, 2.49, 21.42], [-5.39, 1.6, 21.7], [-5.08, 4.21, 21.59], [-5.56, 0.03, 23.34], [-0.21, 1.14, 23.34], [-0.01, 3.74, 23.09], [-0.02, 2.63, 24.86], [-5.63, 1.25, 25.18], [-5.38, 3.83, 24.95], [-6.68, 2.22, 37.72], [-1.93, 1.36, 37.72], [-0.74, 0.5, 35.63], [-0.74, 3.07, 35.63], [-6.68, 2.22, 33.53], [-1.93, 1.36, 33.53], [-0.74, 0.5, 31.44], [-0.74, 3.07, 31.44], [-6.68, 2.22, 29.35], [-1.93, 1.36, 29.35], [-0.74, 0.5, 27.26], [-0.74, 3.07, 27.26], [-1.93, 3.93, 37.72], [-4.31, 3.07, 37.72], [-3.12, 2.22, 35.63], [-3.12, 4.79, 35.63], [-1.93, 3.93, 33.53], [-4.31, 3.07, 33.53], [-3.12, 2.22, 31.44], [-3.12, 4.79, 31.44], [-1.93, 3.93, 29.35], [-4.31, 3.07, 29.35], [-3.12, 2.22, 27.26], [-3.12, 4.79, 27.26], [-4.31, 0.5, 37.72], [-6.68, 4.79, 37.72], [-5.49, 3.93, 35.63], [-5.49, 1.36, 35.63], [-4.31, 0.5, 33.53], [-6.68, 4.79, 33.53], [-5.49, 3.93, 31.44], [-5.49, 1.36, 31.44], [-4.31, 0.5, 29.35], [-6.68, 4.79, 29.35], [-5.49, 3.93, 27.26], [-5.49, 1.36, 27.26]], "relaxed_positions_A": [[-3.56, 2.05, 7.42], [-1.78, 0.91, 7.08], [-1.78, 3.34, 7.14], [-1.78, 4.68, 8.68], [-3.56, 0.69, 8.93], [-3.57, 3.31, 8.98], [-3.56, 2.52, 10.91], [-1.78, 1.57, 10.9], [-1.78, 4.14, 10.74], [-1.78, 0.0, 12.58], [-3.56, 1.04, 12.58], [-3.56, 3.61, 12.58], [-3.56, 2.58, 14.37], [-1.78, 1.54, 14.37], [-1.78, 4.11, 14.37], [-1.78, 0.0, 16.15], [-3.56, 1.04, 16.15], [-3.56, 3.61, 16.15], [-3.56, 2.58, 17.93], [-1.78, 1.54, 17.93], [-1.78, 4.11, 17.93], [-1.78, 0.0, 19.71], [-3.56, 1.04, 19.71], [-3.56, 3.61, 19.71], [-3.61, 2.65, 21.51], [-1.88, 1.44, 21.48], [-1.82, 4.05, 21.42], [-1.85, 5.08, 23.26], [-3.61, 0.91, 23.56], [-3.13, 3.41, 23.4], [-3.87, 2.45, 25.06], [-1.81, 2.04, 25.89], [-1.2, 4.59, 25.1], [-0.0, 2.05, 7.42], [-5.35, 0.91, 7.08], [-5.35, 3.34, 7.14], [-5.35, 4.68, 8.68], [-7.13, 0.69, 8.93], [-0.0, 3.31, 8.98], [-7.13, 2.52, 10.91], [-5.35, 1.57, 10.9], [-5.35, 4.14, 10.74], [-5.35, 0.0, 12.58], [0.0, 1.04, 12.58], [0.0, 3.61, 12.58], [0.0, 2.58, 14.37], [-5.35, 1.54, 14.37], [-5.35, 4.11, 14.37], [-5.35, 0.0, 16.15], [0.0, 1.04, 16.15], [0.0, 3.61, 16.15], [0.0, 2.58, 17.93], [-5.35, 1.54, 17.93], [-5.35, 4.11, 17.93], [-5.35, 0.0, 19.71], [0.0, 1.04, 19.71], [0.0, 3.61, 19.71], [-0.16, 2.54, 21.48], [-5.42, 1.66, 21.65], [-5.04, 4.29, 21.59], [-5.58, 0.14, 23.4], [-0.23, 1.3, 23.34], [0.03, 3.83, 23.06], [-0.09, 2.81, 24.95], [-5.6, 1.37, 25.11], [-5.36, 3.9, 24.96], [-6.83, 1.98, 37.84], [-2.08, 1.12, 37.84], [-0.89, 0.26, 35.75], [-0.89, 2.84, 35.75], [-6.83, 1.98, 33.66], [-2.08, 1.12, 33.66], [-0.88, 0.27, 31.57], [-0.88, 2.84, 31.57], [-6.82, 1.97, 29.44], [-2.06, 1.12, 29.52], [-0.95, 0.24, 27.0], [-0.88, 2.88, 27.55], [-2.08, 3.7, 37.84], [-4.45, 2.84, 37.84], [-3.26, 1.98, 35.75], [-3.26, 4.56, 35.75], [-2.08, 3.7, 33.66], [-4.45, 2.84, 33.66], [-3.26, 1.98, 31.57], [-3.27, 4.56, 31.58], [-2.07, 3.72, 29.52], [-4.47, 2.83, 29.48], [-3.17, 1.96, 27.53], [-3.27, 4.56, 27.5], [-4.45, 0.26, 37.84], [-6.83, 4.56, 37.84], [-5.64, 3.7, 35.75], [-5.64, 1.12, 35.75], [-4.45, 0.26, 33.66], [-6.83, 4.56, 33.66], [-5.64, 3.7, 31.55], [-5.64, 1.12, 31.56], [-4.46, 0.27, 29.47], [-6.82, 4.58, 29.43], [-5.64, 3.73, 27.29], [-5.59, 1.2, 27.24]], "largest_force_eV_per_A": 0.066}, "run_times": ["structure search with the learned potential PET-MAD and D3 (102 atoms): 200 s on 16 vCPUs (AMD EPYC).", "r²SCAN+rVV10 potentials and edges of a bulk crystal in our DFT code (6 atoms): 4 s on 16 vCPUs (AMD EPYC).", "HSE06 band edges of a bulk crystal in our DFT code (6 atoms): 7 s on 16 vCPUs (AMD EPYC).", "r²SCAN+rVV10 relaxation of a slab in our DFT code, 3 runs (36 to 102 atoms): 20 to 2,004 s each on 16 vCPUs (AMD EPYC, Intel Xeon).", "r²SCAN+rVV10 single point of a slab in our DFT code (102 atoms): 360 s on 60 vCPUs (AMD EPYC).", "r²SCAN+rVV10 single point of a slab in our DFT code, 2 runs (36 to 66 atoms): 38 to 87 s each on 16 vCPUs (AMD EPYC, Intel Xeon)."]}